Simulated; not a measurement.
{"formula": "Hf2TiTe4", "space_group": "C2/m", "property": "relaxed structure and formation energy", "method": {"name": "r²SCAN+rVV10", "program": "dft"}, "notes": ["A learned potential took the relaxation's first steps, and DFT finished it. No distortion of lower symmetry was looked for, except any that an order of spins or orbitals brings, so the crystal may be unstable against one.", "The values with spin–orbit coupling rest on a further run, with no atom moved and the spins started along c. All the others leave it out.", "The hull is built from a list of measured and predicted phases of these elements, in the same method. Most of those were relaxed by a learned potential and then loosely by DFT, which in a few left the potential's cell as it was.", "In our tests the cohesive energies of 22 transition metals missed by 0.4 eV per atom on average, and a compound carries its elements' errors in proportion.", "The states at the Fermi level are averaged over about 0.1 eV.", "A label such as Te1 counts that element's sites, in the structure's order.", "The formation energy is relative to hcp Hf, ω-Ti (lower in r²SCAN+rVV10 than its usual form) and trigonal Te.", "Our list of phases has no other structure of this formula, so none was compared.", "r²SCAN+rVV10 can give a metal moments that are too large, or that the real one lacks, and can choose the wrong order."], "structure": {"cell": {"a": 14.995, "b": 3.871, "c": 6.999, "beta": 116.77}, "sites": [["Hf", "4i", 0.2518, 0, 0.2913], ["Ti", "2a", 0, 0, 0], ["Te", "4i", 0.106, 0, 0.4452], ["Te", "4i", 0.369, 0, 0.0384]], "relaxed_in": "r²SCAN+rVV10", "before_relaxation": {"source": "a calculated one from the Alexandria database", "space_group": "C2/m", "cell": {"a": 14.987, "b": 3.861, "c": 7.081, "beta": 117.29}, "sites": [["Hf", "4i", 0.2504, 0, 0.2945], ["Ti", "2a", 0, 0, 0], ["Te", "4i", 0.1032, 0, 0.4423], ["Te", "4i", 0.3693, 0, 0.041]]}}, "values": {"formation_energy_eV_per_atom": -0.893, "energy_above_hull_meV_per_atom": 6, "cohesive_energy_eV_per_atom": 4.94, "band_gap_eV": 0.0, "states_at_fermi_level_per_eV_per_atom": 0.54, "unenhanced_sommerfeld_coefficient_mJ_per_K2_per_mol_of_atoms": 1.27, "density_g_per_cm3": 8.38, "volume_Å3_per_atom": 25.91, "magnetic_order": "antiferromagnetic", "kind_of_order_is_decided_in_this_method": true, "net_moment_μB_per_formula_unit": 0.0, "formation_energy_with_spin_orbit_eV_per_atom": -0.885, "band_gap_with_spin_orbit_eV": 0.0, "states_at_fermi_level_with_spin_orbit_per_eV_per_atom": 0.53, "dimensions_of_bonding": 3, "is_polar": false, "nearest_neighbours_Å": {"Ti–Te": 2.79, "Hf–Te": 2.84}, "neighbours": {"Hf": "6 Te at 2.84 to 3.00 Å, 1 Ti at 3.39 Å and 2 Hf at 3.53 Å [HfTe₆ octahedron, angles 82 to 104°]", "Ti": "6 Te (2 at 2.79 and 4 at 2.86 Å) and 2 Hf at 3.39 Å [TiTe₆ octahedron, angles 85 to 95°]", "Te1": "1 Ti at 2.79 Å and 3 Hf (1 at 2.84 and 2 at 2.86 Å)", "Te2": "2 Ti at 2.86 Å and 3 Hf (2 at 2.93 and 1 at 3.00 Å)"}, "shortest_distances_of_other_pairs_Å": {"Ti–Ti": 3.87}, "lowest_mixture_of_other_formulas": [{"formula": "Hf5Te8", "space_group": "C2/m", "share_of_atoms": 0.743, "formation_energy_eV_per_atom": -0.935, "structure_is_by_analogy": true}, {"formula": "Ti5Te4", "space_group": "I4/m", "share_of_atoms": 0.257, "formation_energy_eV_per_atom": -0.797, "structure_is_from": "the Materials Project"}], "energy_above_that_mixture_meV_per_atom": 6}, "notes_on_the_results": {"notes": ["Through its 6 Te, Hf shares a face with 1 Ti, edges with 6 Hf, and corners with 6 Ti. Through its 6 Te, Ti shares faces with 2 Hf, edges with 2 Ti, and corners with 12 Hf."], "on_the_method": {"known_error": "On compounds with a large volume per atom in our tests, it missed measured formation enthalpies by 0.06 eV per atom and volumes by 1.7% on average. Its competing phases and elements may have used any of our builds. Put on one zero, their energies agreed within 0.13 meV per atom in nine of ten, but about one magnetic run in fifty ended in another state."}}, "run_times": {"relaxation_and_ground_state": ["The learned potential PET-MAD, first guess at the structure, which DFT may not use (7 atoms): 14 s on 4 vCPUs (Intel Xeon).", "r²SCAN+rVV10 single point, 2 runs (7 atoms): 14 s (48 k-points, spin-polarised) and 18 s (240 k-points, light settings) on 4 vCPUs (AMD EPYC).", "r²SCAN+rVV10 single point, 10 runs (spin-polarised): from 10 s (7 atoms, 240 k-points, light settings) to 52 s (14 atoms, 320 k-points) on 16 vCPUs (AMD EPYC), summing to 4.1 min.", "r²SCAN+rVV10 relaxation, 2 runs (spin-polarised): 29 s (7 atoms, 240 k-points, 6 steps) and 30 s (14 atoms, 135 k-points, 5 steps) on 16 vCPUs (AMD EPYC).", "r²SCAN+rVV10 single point with band energies (14 atoms, 320 k-points, bands at 177 k-points, spin-polarised): 94 s on 16 vCPUs (AMD EPYC).", "r²SCAN+rVV10 single point with density of states (14 atoms, 54 k-points, 432-point k-mesh for the density of states, spin-polarised): 36 s on 16 vCPUs (AMD EPYC).", "r²SCAN+rVV10+SOC single point with density of states (14 atoms, 54 k-points, 432-point k-mesh for the density of states): 2.4 min on 16 vCPUs (AMD EPYC).", "Together these used 2.6 vCPU-hours."]}}